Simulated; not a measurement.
{"formula": "Ba5Nb4O15", "space_group": "P-3m1", "property": "the electronic and static permittivities, Born charges and optical vibrations at Γ", "method": {"name": "the dielectric response, starting from the crystal as relaxed in RPBE", "program": "our DFT code", "run_in": "RPBE", "as_run": ["Our DFT code calculated the response to a field and the vibrations at Γ by perturbation theory in RPBE, for the relaxed crystal."], "by_quantity": ["birefringence: RPBE, of the electrons alone, at long wavelengths; in size", "refractive index: RPBE, of the electrons alone, at long wavelengths"], "in_general": "Perturbation theory gives the electronic permittivity and, except in most magnets, the Born charges. Where it can't take the ground state's functional, another stands in. Harmonic vibrations give the ions' part. Against measurements, r²SCAN's electronic permittivity was typically 5% off (HSE06's 2%), at worst 31% high or 66% low, and the top frequency 3%. Across 120 crystals, r²SCAN's static permittivity was typically 4% off below 20, and 21% above. Our DFT code gives the electrons' response and force constants. A repeat uses VASP. Our own scripts take slopes where runs give only forces or Berry phases, impose symmetry and sum rules, find the modes, and apply Gonze and Lee's formulas."}, "notes": ["Our DFT code calculated the response to a field and the vibrations at Γ by perturbation theory in RPBE, for the relaxed crystal."], "caution": "Some of these results are doubtful; see the notes after them.", "structure": {"cell": {"a": 5.905, "c": 12.076}, "sites": [["Ba", "1a", 0, 0, 0], ["Ba", "2d", "1/3", "2/3", 0.2062], ["Ba", "2d", "1/3", "2/3", 0.5715], ["Nb", "2c", 0, 0, 0.3155], ["Nb", "2d", "1/3", "2/3", 0.8954], ["O", "3e", 0.5, 0, 0], ["O", "6i", 0.1619, 0.8381, 0.3851], ["O", "6i", 0.1708, 0.8292, 0.8096]], "relaxed_in": "RPBE", "starting_structure": "a measured one from the Crystallography Open Database"}, "values": {"electronic_permittivity": 4.89, "static_permittivity": null, "refractive_index": 2.211, "birefringence": 0.151, "lowest_optical_vibration_at_Γ_in_cm⁻¹": -75, "highest_vibration_at_Γ_without_the_longitudinal_shift_in_cm⁻¹": 807, "highest_vibration_at_Γ_with_the_longitudinal_shift_in_cm⁻¹": 812}, "notes_on_the_results": {"notes": ["Electronic permittivity ε∞, with the ions held: 5.11 in the plane of a and b and 4.45 along c, with a mean of 4.89. Well below the gap and above the vibrations, the mean gives a refractive index of 2.211, and the birefringence is 0.151, with the lower index for a field along c.", "Born charges in e, as means over directions, with their range over an element's sites: Ba +2.62 to +3.19, Nb +5.67 to +7.21, O −3.02 to −2.39.", "The static permittivity is too unsure to count as a result. A vibration at Γ is imaginary, at 75i cm⁻¹, so in RPBE the crystal would distort, unless zero-point motion or heat holds it. The ions' response holds only at a minimum. Moving the atoms along the vibration at 75i cm⁻¹ would lower the space group to Cm or C2, or further, depending on how its components are combined. From the electrons and the real vibrations alone, the static permittivity would be 15.3 in the plane of a and b and 36.7 along c, with a mean of 22.5.", "Optical vibrations at Γ, without the longitudinal shift, run from 75i to 807 cm⁻¹, and number 69. The lowest one's kinetic energy is 89% O, and the highest one's 94% O. With the field that a long polar wave brings, the highest frequency in any direction is 812 cm⁻¹.", "By site, the lowest vibration's kinetic energy is 65% O1 and 23% O3."], "on_the_method": {"caveats": ["The static permittivity is too unsure to count as a result. A vibration at Γ is imaginary, at 75i cm⁻¹, so in RPBE the crystal would distort, unless zero-point motion or heat holds it."]}}, "run_times": {"this_calculation": ["Our DFT code, RPBE DFPT Γ-point phonons, permittivity and Born charges with their ground state (24 atoms, 75 k-points, 144-point k-mesh for the field's response in a reduced basis): 14 min on 16 vCPUs (Intel Xeon)."]}}